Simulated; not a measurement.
{"material": "amorphous Sn₇₁Zn₂₂Ga₇ oxide", "family": "amorphous oxide semiconductors", "design": {"base": "Sn", "second": "Zn", "second_percent": 22, "third": "Ga", "third_percent": 7, "fourth": null, "fourth_percent": 0}, "nominal_atomic_percent": {"Ga": 2.55, "O": 63.57, "Sn": 25.87, "Zn": 8.01}, "method": "One cell of this glass, which learned potentials quenched from the melt and DFT then relaxed. One cell's values scatter about the glass's. Springs kept the hot anions from pairing. So fast a quench leaves more disorder than a real glass has, and the composition may really crystallise or unmix. VASP then calculated the cells in r²SCAN+rVV10 at one k-point, without spin. A cell counts as relaxed if no force is over 0.15 eV/Å. A learned potential proposes how the ions follow a strain or a field, and directions in which it slides are pinned. That can leave one cell's modulus a fifth too high. The moduli are Voigt's averages, an upper bound. Neighbours are counted within 1.32 times the cation's usual distance to its three nearest anions, and their means are over the cations. The mean bond length averages each kind of bond's median. The formation energy is from the elements' crystals and molecules, whose runs had their own cutoff and k-meshes, with no correction. The electrons' responses are plain r²SCAN's. The spectrum is of independent electrons on a finer mesh, with the empty bands raised by HSE06's shift. Tauc's line is fitted where α is 30,000 to 200,000 per cm, and no gap is given where it ends well below the cells' lowest transitions. The index is at 633 nm, from ε∞ in a finite field, with that spectrum's dispersion.", "check_against_measurements": {"summary": "Against measurements on dense films and bulk glasses of oxides and oxynitrides, this method's mean error, and its root-mean-square error in a change, were: density 1% low and 5% (45 cases); Young's modulus 18% low and 21% (29 cases); index 1% high and 3% (34 cases); dielectric constant κ 3% low and 37% (76 cases); Tauc gap 13% low and 23% (31 cases, and 1 with no value). Over amorphous materials of all sorts, they were 1% high and 2% for 50 bond lengths, and 1% high and 13% for 53 coordination numbers. No formation energy or thermal conductivity was compared.", "properties": {"density": {"bar": "met", "least_change_taken_as_resolved": "12%"}, "Young's modulus": {"bar": "missed, with an error in a change of 21% (23% among films), against a bar of 11% and 64% for predicting no change", "least_change_taken_as_resolved": "26%"}, "refractive index": {"bar": "missed, with an error in a change of 4.1% among films, against a bar of 3.5% and 19% for predicting no change", "least_change_taken_as_resolved": "7%"}, "dielectric constant κ": {"bar": "missed, with an error in a change of 37% (45% among films), against a bar of 15% and 90% for predicting no change", "least_change_taken_as_resolved": "57%"}, "mean bond length": {"bar": "missed, with an error in a change of 2.7% among films, against a bar of 2% and 22% for predicting no change", "least_change_taken_as_resolved": "4%"}, "mean coordination number": {"bar": "missed, with an error in a change of 13% (15% among films), against a bar of 10% and 69% for predicting no change", "least_change_taken_as_resolved": "17%"}}}, "atoms_in_the_cell": {"Ga": 2, "O": 63, "Sn": 26, "Zn": 8}, "density_g_per_cm3": 6.39, "youngs_modulus_gpa": 131.121, "mean_coordination": 5.5, "mean_bond_length_angstrom": 2.056, "formation_energy_ev_per_atom": -1.735, "bulk_modulus_gpa": 117.054, "shear_modulus_gpa": 49.92, "failures": [], "structure_from_the_learned_potential": {"cubic_cell_side_angstrom": 10.733, "positions_angstrom": {"Ga": [[0.542, 10.114, 7.988], [1.663, 1.143, 10.023]], "O": [[5.252, 6.232, 7.573], [8.383, 9.984, 10.473], [9.494, 4.701, 9.567], [6.664, 8.389, 6.358], [6.619, 9.625, 8.738], [4.954, 0.504, 7.052], [6.823, 1.774, 8.928], [4.042, 8.533, 5.818], [9.025, 4.703, 4.043], [0.0, 7.01, 6.89], [8.145, 6.887, 8.225], [1.963, 10.423, 0.529], [0.604, 7.79, 1.622], [9.967, 10.074, 1.788], [6.705, 4.072, 10.336], [8.907, 2.075, 2.414], [4.556, 3.314, 6.163], [2.943, 7.994, 3.566], [3.002, 7.97, 0.457], [1.005, 8.646, 9.155], [3.135, 5.79, 5.14], [10.202, 1.965, 4.684], [3.754, 3.777, 3.508], [10.715, 0.254, 9.709], [9.46, 9.953, 4.738], [1.375, 9.415, 6.351], [0.802, 4.39, 4.463], [1.034, 6.005, 9.79], [10.147, 4.447, 6.882], [7.369, 4.279, 7.1], [2.33, 3.714, 7.154], [6.576, 2.265, 3.906], [5.947, 7.34, 3.72], [8.934, 7.381, 2.63], [7.26, 10.537, 3.028], [4.931, 9.724, 1.825], [6.264, 7.318, 0.089], [1.266, 2.346, 2.634], [6.342, 5.144, 4.887], [2.449, 1.697, 5.449], [9.768, 4.41, 1.394], [4.305, 3.073, 8.712], [3.859, 5.715, 9.769], [7.955, 1.76, 6.038], [1.658, 5.04, 1.718], [1.73, 2.819, 10.703], [2.175, 0.661, 8.331], [4.528, 3.681, 0.756], [3.657, 1.465, 2.031], [3.951, 8.831, 8.968], [6.57, 1.642, 1.105], [2.592, 6.61, 7.492], [8.464, 6.868, 5.359], [9.505, 7.578, 10.356], [1.236, 10.079, 3.583], [0.07, 0.889, 6.879], [9.287, 9.677, 7.824], [6.878, 5.109, 2.003], [0.555, 7.269, 4.391], [4.268, 6.111, 1.984], [4.189, 0.794, 10.106], [9.26, 2.142, 8.58], [4.768, 10.726, 4.315]], "Sn": [[3.933, 9.743, 0.109], [7.588, 6.187, 3.508], [10.246, 5.751, 5.357], [3.844, 4.897, 7.879], [5.455, 5.523, 0.465], [10.372, 3.411, 3.05], [6.933, 6.303, 6.651], [8.361, 1.02, 4.144], [7.61, 8.169, 9.733], [5.134, 9.315, 7.348], [0.034, 9.292, 0.119], [3.497, 1.782, 7.319], [2.245, 7.587, 5.695], [2.613, 3.79, 5.118], [10.349, 8.748, 3.265], [5.465, 0.925, 2.704], [9.751, 2.557, 6.717], [0.954, 0.364, 5.216], [8.209, 0.386, 8.78], [10.131, 6.288, 8.628], [2.413, 6.844, 2.017], [2.836, 3.347, 1.737], [4.753, 8.857, 3.822], [5.441, 2.341, 10.241], [6.456, 3.215, 5.652], [2.568, 7.283, 9.346]], "Zn": [[4.653, 5.599, 3.842], [1.997, 0.527, 2.313], [9.843, 6.335, 1.19], [0.39, 4.205, 10.559], [8.199, 0.265, 1.367], [7.762, 3.48, 1.398], [7.969, 3.671, 8.906], [8.581, 8.845, 6.211]]}}, "structure_relaxed_by_dft": {"cubic_cell_side_angstrom": 10.732, "positions_angstrom": {"Ga": [[0.544, 10.121, 7.995], [1.719, 1.131, 10.029]], "O": [[5.244, 6.209, 7.55], [8.368, 10.006, 10.466], [9.5, 4.713, 9.568], [6.662, 8.383, 6.359], [6.608, 9.625, 8.737], [4.963, 0.499, 7.027], [6.798, 1.77, 8.917], [4.033, 8.539, 5.817], [9.016, 4.69, 4.05], [10.729, 7.014, 6.89], [8.138, 6.888, 8.238], [1.979, 10.397, 0.541], [0.608, 7.79, 1.625], [9.956, 10.061, 1.786], [6.699, 4.078, 10.333], [8.912, 2.063, 2.403], [4.557, 3.301, 6.152], [2.938, 8.009, 3.564], [3.007, 7.96, 0.458], [1.002, 8.631, 9.15], [3.116, 5.795, 5.124], [10.19, 1.971, 4.685], [3.754, 3.771, 3.51], [0.007, 0.254, 9.721], [9.456, 9.956, 4.734], [1.373, 9.419, 6.345], [0.799, 4.387, 4.462], [1.043, 6.002, 9.798], [10.152, 4.446, 6.878], [7.387, 4.279, 7.094], [2.321, 3.716, 7.151], [6.587, 2.273, 3.903], [5.96, 7.348, 3.729], [8.938, 7.37, 2.639], [7.259, 10.54, 3.033], [4.943, 9.722, 1.826], [6.236, 7.334, 0.061], [1.265, 2.342, 2.636], [6.339, 5.141, 4.888], [2.443, 1.694, 5.444], [9.766, 4.404, 1.391], [4.295, 3.066, 8.71], [3.869, 5.72, 9.771], [7.944, 1.745, 6.05], [1.658, 5.038, 1.724], [1.744, 2.82, 10.703], [2.191, 0.649, 8.317], [4.523, 3.685, 0.754], [3.663, 1.466, 2.037], [3.951, 8.832, 8.963], [6.563, 1.646, 1.1], [2.59, 6.607, 7.49], [8.47, 6.865, 5.361], [9.505, 7.592, 10.362], [1.222, 10.079, 3.583], [0.076, 0.903, 6.885], [9.28, 9.687, 7.816], [6.89, 5.122, 1.989], [0.551, 7.272, 4.396], [4.271, 6.115, 1.991], [4.155, 0.802, 10.122], [9.257, 2.141, 8.598], [4.76, 10.73, 4.315]], "Sn": [[3.953, 9.725, 0.108], [7.586, 6.181, 3.514], [10.247, 5.748, 5.356], [3.829, 4.894, 7.89], [5.456, 5.527, 0.471], [10.369, 3.409, 3.045], [6.939, 6.303, 6.656], [8.364, 1.023, 4.143], [7.615, 8.184, 9.74], [5.132, 9.309, 7.342], [0.062, 9.293, 0.13], [3.506, 1.775, 7.305], [2.238, 7.592, 5.7], [2.609, 3.788, 5.115], [10.342, 8.744, 3.266], [5.469, 0.932, 2.709], [9.74, 2.557, 6.73], [0.945, 0.366, 5.216], [8.194, 0.393, 8.769], [10.138, 6.31, 8.642], [2.413, 6.844, 2.021], [2.836, 3.346, 1.738], [4.754, 8.857, 3.824], [5.432, 2.343, 10.241], [6.457, 3.217, 5.653], [2.571, 7.281, 9.346]], "Zn": [[4.651, 5.6, 3.848], [2.009, 0.521, 2.324], [9.837, 6.33, 1.189], [0.399, 4.198, 10.554], [8.206, 0.282, 1.361], [7.757, 3.477, 1.39], [7.968, 3.689, 8.914], [8.587, 8.841, 6.204]]}}, "run_times": ["melt and quench on the learned potential PET-MAD-S 1.6 (with VASP's single points, to correct its pressure), 6 runs (99 to 101 atoms): 3,011 to 4,597 s each on 16 vCPUs (AMD EPYC, Intel Xeon).", "r²SCAN+rVV10 relaxation in VASP, 6 runs (99 to 101 atoms): 569 to 3,621 s each on 16 vCPUs (AMD EPYC, Intel Xeon).", "r²SCAN response to a field in VASP, 4 runs (99 to 101 atoms): 1,132 to 4,166 s each on 16 vCPUs (AMD EPYC, Intel Xeon).", "r²SCAN+rVV10 force constants in VASP, 4 runs (99 to 101 atoms): 1,377 to 2,227 s each on 16 vCPUs (AMD EPYC, Intel Xeon).", "r²SCAN+rVV10 elastic constants in VASP, 6 runs (99 to 101 atoms): 2,306 to 3,192 s each on 16 vCPUs (AMD EPYC, Intel Xeon).", "HSE06 levels in VASP, 4 runs (99 to 101 atoms): 235 to 407 s each on 16 vCPUs (AMD EPYC, Intel Xeon).", "r²SCAN optical spectrum in VASP, 4 runs (99 to 101 atoms): 1,303 to 1,786 s each on 16 vCPUs (AMD EPYC, Intel Xeon)."]}